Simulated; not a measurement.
{"formula": "C10H12F8", "space_group": "P2_1/c", "property": "relaxed structure and formation energy", "method": {"name": "r²SCAN+rVV10", "program": "dft", "known_error": "On molecular and organic crystals with hydrogen in our tests, none with a Hubbard U, it put 14 formation energies 0.1 eV per atom below their measured enthalpies, and made volumes 5% too small, on average. Its competing phases and elements may have used any of our builds. Put on one zero, their energies agreed within 0.13 meV per atom in nine of ten, but about one magnetic run in fifty ended in another state."}, "notes": ["The hull is built from a list of measured and predicted phases of these elements, in the same method. Most of those were relaxed by a learned potential and then loosely by DFT, which in a few left the potential's cell as it was.", "The formation energy leaves out zero-point energy, which matters with so much hydrogen.", "The cohesive energy is relative to free atoms, and not to free molecules.", "An organic compound can lie far above the hull and still keep, since its bonds change only over high barriers.", "The groups are judged by their atoms' distances, and leave out bonds to metals.", "A label such as C1 counts that element's sites, in the structure's order.", "The formation energy is relative to graphite, H₂ molecules and F₂ molecules.", "Our list of phases has no other structure of this formula, so none was compared.", "In a crystal of molecules, the gap in r²SCAN+rVV10 was typically 35 to 45% narrower than by G₀W₀ in our tests."], "structure": {"cell": {"a": 6.604, "b": 10.514, "c": 8.762, "beta": 123.44}, "sites": [["C", "4e", 0.0298, 0.1034, 0.2248], ["C", "4e", 0.2943, 0.0901, 0.3822], ["C", "4e", 0.3039, 0.008, 0.5319], ["C", "4e", 0.3927, 0.2221, 0.4607], ["C", "4e", 0.4378, 0.026, 0.3128], ["H", "4e", 0.1997, 0.579, 0.9689], ["H", "4e", 0.2164, 0.0581, 0.5897], ["H", "4e", 0.2635, 0.2241, 0.9757], ["H", "4e", 0.3404, 0.5588, 0.7351], ["H", "4e", 0.4365, 0.7149, 0.9069], ["H", "4e", 0.4471, 0.0888, 0.2178], ["F", "4e", 0.0009, 0.178, 0.0888], ["F", "4e", 0.0744, 0.0094, 0.8515], ["F", "4e", 0.106, 0.6562, 0.2195], ["F", "4e", 0.4388, 0.2077, 0.8472]], "relaxed_in": "r²SCAN+rVV10", "before_relaxation": {"source": "a measured one from the Crystallography Open Database", "space_group": "P2_1/c", "cell": {"a": 6.808, "b": 10.747, "c": 9.275, "beta": 123.4}, "sites": [["C", "4e", 0.0474, 0.1035, 0.238], ["C", "4e", 0.3034, 0.0897, 0.3866], ["C", "4e", 0.3115, 0.0143, 0.5313], ["C", "4e", 0.403, 0.2195, 0.4564], ["C", "4e", 0.4397, 0.0213, 0.3225], ["H", "4e", 0.219, 0.562, 0.98], ["H", "4e", 0.242, 0.061, 0.578], ["H", "4e", 0.299, 0.227, 0.973], ["H", "4e", 0.35, 0.553, 0.758], ["H", "4e", 0.444, 0.715, 0.931], ["H", "4e", 0.448, 0.07, 0.241], ["F", "4e", 0.0208, 0.1686, 0.1055], ["F", "4e", 0.058, 0.0056, 0.8266], ["F", "4e", 0.0822, 0.6619, 0.2138], ["F", "4e", 0.4416, 0.2152, 0.8453]]}}, "values": {"formation_energy_eV_per_atom": -0.762, "energy_above_hull_meV_per_atom": 176, "cohesive_energy_eV_per_atom": 4.5, "band_gap_eV": 7.61, "gap_is_direct": true, "least_direct_gap_eV": 7.61, "density_g_per_cm3": 1.86, "volume_Å3_per_atom": 8.46, "magnetic_order": "none", "covalent_groups_of_non_metals_per_formula_unit": {"C10H12F8": 1}, "dimensions_of_bonding": 0, "is_polar": false, "nearest_neighbours_Å": {"C–H": 1.09, "C–F": 1.35, "C–C": 1.52}, "neighbours": {"C1": "3 F at 1.35 Å and 1 C at 1.52 Å", "C2": "4 C (1 at 1.52, 2 at 1.53 and 1 at 1.54 Å)", "C3 and C5": "2 H at 1.09 Å (106 to 107° apart) and 2 C at 1.53 to 1.54 Å (C–C–C 112 to 113°)", "C4": "2 H at 1.09 Å (109° apart), 1 F at 1.40 Å and 1 C at 1.53 Å (F–C–C 111°)", "H1, H2, H3, H4, H5 and H6": "1 C at 1.09 Å", "F1, F2, F3 and F4": "1 C at 1.35 to 1.40 Å"}, "lowest_mixture_of_other_formulas": [{"formula": "HF", "space_group": "Cmc2_1", "share_of_atoms": 0.533, "formation_energy_eV_per_atom": -1.678, "structure_is_from": "our own calculations"}, {"formula": "C", "share_of_atoms": 0.3}, {"formula": "CH4", "space_group": "I-43m", "share_of_atoms": 0.167, "formation_energy_eV_per_atom": -0.258, "structure_is_from": "the Materials Project"}], "energy_above_that_mixture_meV_per_atom": 176}, "measured": ["Measured at 291 K: a = 6.808 Å, b = 10.747 Å, c = 9.275 Å and β = 123.40° (Swenson et al., Acta Crystallographica C, 1996; COD 2005569). The relaxed volume is 10.4% smaller. In the measured cell, the relaxed fractional coordinates put every atom but H within 0.20 Å of its measured place, and every H within 0.30 Å. A measured place of H is often rough, above all where it was found with X-rays, which hardly see H and put it too near the atom that it is bonded to."], "notes_on_the_results": {"notes": ["DFT reaches this structure both by itself and after a learned potential has taken the relaxation's first steps. No distortion of lower symmetry was looked for, except any that an order of spins or orbitals brings, so the crystal may be unstable against one.", "Its volume ends 10% smaller than in the measured structure from which it began. The calculation leaves out thermal and zero-point expansion.", "The strongest bonds, judged by their lengths, form separate C₁₀H₁₂F₈ groups, and the shortest contact between those is H–H at 2.27 Å. Between atoms other than H it is F–F at 2.96 Å.", "No moments survive from a start with parallel spins.", "The band gap is direct, at Γ."]}, "run_times": {"relaxation_and_ground_state": ["The learned potential PET-MAD, first guess at the structure, which DFT may not use (60 atoms): 38 s on 4 vCPUs (AMD EPYC).", "r²SCAN+rVV10 single point, 2 runs (60 atoms, 20 k-points, spin-polarised): 7 to 8 s each on 16 vCPUs (AMD EPYC).", "r²SCAN+rVV10 relaxation, 4 runs (60 atoms): from 8 s (12 k-points, 3 steps) to 16 s (20 k-points, 12 steps) on 16 vCPUs (AMD EPYC), summing to 47 s.", "r²SCAN+rVV10 single point with band energies, 2 runs (60 atoms, 20 k-points): 9 s (bands at 30 k-points) and 13 s (bands at 75 k-points) on 16 vCPUs (AMD EPYC).", "Together these used 25 vCPU-minutes."]}}